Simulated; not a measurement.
{"formula": "NaCaLaH6", "space_group": "P3", "property": "effective masses", "method": {"name": "r²SCAN without spin–orbit coupling or phonons, as the bare bands' conductivity masses, averaged over each edge's carriers at 300 K", "program": "The DFT code and BoltzTraP2 26.3.1", "known_error": "In our tests against HSE06 with spin–orbit coupling, r²SCAN's mean masses were 8% off for the electrons of 12 semiconductors and 13% off for the holes of nine, which were mostly too light."}, "notes": ["A carrier's mass is the harmonic mean over directions.", "The distance to the next band is the least at one k-point, among the states within 0.1 eV of the edge.", "Coordinates of k are in the reciprocal axes of the conventional cell.", "The remaining notes are on the crystal's structure and ground state.", "The gap in r²SCAN is typically 20 to 30% too narrow, by our tests."], "caution": "Some of these results are doubtful; see the notes after them.", "structure": {"cell": {"a": 5.929, "c": 3.747}, "sites": [["Na", "1a", 0, 0, 0], ["Ca", "1b", "1/3", "2/3", 0.0534], ["La", "1c", "2/3", "1/3", 0.5481], ["H", "3d", 0.0907, 0.72, 0.5529], ["H", "3d", 0.4182, 0.0863, 0.0482]], "relaxed_in": "r²SCAN", "starting_structure": "a calculated one, made by putting other elements into a structure from the Materials Project or the Crystallography Open Database and relaxing it with the learned potential PET-OMat"}, "values": {"electron_mass_mₑ": 1.3, "electron_masses_by_direction_mₑ": {"in the ab plane": 1.6, "along c": 0.85}, "electron_density_of_states_mass_mₑ": 2.6, "effective_density_of_conduction_states_at_300_K_per_cm3": 1e+20, "conduction_bottom_at": "near k = (0.33, 0.32, 0.31)", "distance_to_the_next_conduction_band_eV": 0.46, "hole_mass_mₑ": 2.1, "hole_masses_by_direction_mₑ": {"in the ab plane": 5.7, "along c": 0.95}, "hole_density_of_states_mass_mₑ": 6.2, "effective_density_of_valence_states_at_300_K_per_cm3": 3.9e+20, "valence_top_at": "M", "distance_to_the_next_valence_band_eV": 0.0}, "ground_state": {"method": "r²SCAN", "program": "dft", "energy_above_hull_meV_per_atom": 14, "magnetic_order": "none"}, "notes_on_the_results": {"notes": ["With spin–orbit coupling the valence top is at Γ, so the holes' masses may differ from these."]}, "run_times": {"this_property": ["r²SCAN single point with band energies, 2 runs (9 atoms, 96 k-points): 7 s (bands at 1 k-point) and 11 s (bands at 94 k-points) on 4 vCPUs (Intel Xeon).", "r²SCAN single point with band energies, 4 runs (9 atoms, 96 k-points): from 4 s (bands at 258 k-points) to 8 s (bands at 320 k-points) on 16 vCPUs, summing to 25 s.", "BoltzTraP2, band interpolation and Boltzmann transport (9 atoms, 4 bands, 591 irreducible k-points): 14 s on 4 vCPUs (AMD EPYC).", "Together these used 8.8 vCPU-minutes."]}}